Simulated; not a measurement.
{"formula": "RbAu3Se2", "space_group": "P-3m1", "property": "Bader charges", "method": {"name": "r²SCAN+rVV10, with Bader's analysis of the density", "program": "our DFT code", "known_error": "In our tests on over 100 crystals, our DFT code's and VASP's mean charges of an element differed by 0.01 e in the median, and by about 0.3 e at most, in perchlorates, where our DFT code's match a calculation with all the electrons."}, "notes": ["A Bader charge is not an oxidation state: in a salt it's usually smaller, and in an alloy it also counts how the atoms share the space.", "Our own script averages the atoms' charges, and gives any maximum of the density on a bond between two like atoms of a non-metal or metalloid to those atoms.", "The values leave out spin–orbit coupling.", "The remaining notes are on the crystal's structure and ground state.", "The gap in r²SCAN+rVV10 is typically 20 to 30% too narrow, by our tests.", "With spin–orbit coupling a gap in r²SCAN+rVV10 is usually too narrow, so it needn't be nearer the real one than the gap without."], "structure": {"cell": {"a": 6.076, "c": 5.223}, "sites": [["Rb", "1a", 0, 0, 0], ["Au", "3f", 0.5, 0, 0.5], ["Se", "2d", "1/3", "2/3", 0.1691]], "relaxed_in": "r²SCAN+rVV10", "starting_structure": "a measured one from the Crystallography Open Database"}, "values": {"mean_charges_e": {"Rb": 0.84, "Au": -0.07, "Se": -0.32}, "mean_basin_volumes_Å3": {"Rb": 28.4, "Au": 28.0, "Se": 27.2}}, "ground_state": {"method": "r²SCAN+rVV10", "program": "our DFT code", "energy_above_hull_meV_per_atom": 24, "magnetic_order": "none"}, "run_times": {"this_property": ["Our DFT code, r²SCAN+rVV10 single point with Bader charges (6 atoms, 252 k-points): 22 s on 4 vCPUs (AMD EPYC)."]}}